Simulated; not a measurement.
{"formula": "As2O3", "space_group": "P2_1/c", "property": "the band gap in the modified Becke–Johnson potential, a semilocal stand-in for a hybrid", "method": {"name": "the mBJ potential, starting from the crystal as relaxed in r²SCAN+rVV10", "program": "VASP 6.6.1", "run_in": "mBJ", "in_general": "Tran and Blaha's potential (2009) is made for gaps. It is self-consistent on the ground state's structure and magnetic order, without spin–orbit coupling. In our tests against measured gaps, it erred by 0.2 eV without bias for 29 common s–p semiconductors, where r²SCAN was 0.55 too low. mBJ averaged 0.7 too low for wide-gap insulators, 0.4 for empty d shells and 1.3 for copper(I). Open d shells can be far off. VASP gives the potential and its levels, and our own scripts find the band edges.", "caveats": ["The authors of mBJ fitted its two parameters to the measured band gaps of 23 solids, and this crystal may have been among them."]}, "values": {"band_gap_in_mBJ_in_eV": 4.86, "excess_of_the_least_direct_gap_over_the_band_gap_in_mBJ_in_eV": 0.17}, "structure": {"cell": {"a": 4.525, "b": 12.846, "c": 6.68, "beta": 127.92}, "sites": [["As", "4e", 0.1551, 0.1481, 0.1493], ["As", "4e", 0.2852, 0.099, 0.7412], ["O", "4e", -0.0005, 0.5998, 0.6564], ["O", "4e", 0.1408, 0.2177, 0.5678], ["O", "4e", 0.313, 0.6399, 0.4491]], "relaxed_in": "r²SCAN+rVV10", "starting_structure": "a measured one from the Crystallography Open Database"}, "notes_on_the_results": {"notes": ["Band gap in mBJ, by VASP, on the structure that r²SCAN+rVV10 gave: 4.86 eV, indirect, from a point near k = (0.09, 0, 0.09) to a point near k = (0.39, 0, −0.64). The least direct gap is 5.03 eV, at a point near k = (0.35, 0, −0.62). Here k is in the reciprocal axes of the conventional cell.", "The potential's strength c, which follows from the cell's mean of |∇ρ|/ρ, is 1.38. Becke and Johnson's own potential has c = 1.", "Band gap in r²SCAN+rVV10 itself, by our DFT code in the ground state: 4.20 eV, indirect, from a point near k = (0.09, 0.06, 0.02) to a point near k = (0.37, 0, −0.62)."]}, "run_times": {"this_calculation": ["VASP, mBJ ground state and band-edge search (20 atoms, 30 k-points): 5.1 min on 16 vCPUs (AMD EPYC)."]}}